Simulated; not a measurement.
{"formula": "Sc6As2Se3S", "space_group": "C2/m", "property": "electric field gradients and quadrupole couplings", "method": {"name": "r²SCAN", "program": "dft", "known_error": "In our tests on 74 crystals, 83 quadrupole couplings of various elements lay typically 10% from the measured ones, and within 25% four times in five, though small ones can be far off."}, "notes": ["The gradients are for atoms at rest. Vzz is the tensor's principal value of largest size. A coupling is the size of eQVzz/h, for the isotope's tabulated quadrupole moment Q (Stone, IAEA, INDC(NDS)-0833, 2021). A site's number counts its element's sites in the structure's order."], "caution": "Some of these results are doubtful; see the notes after them.", "structure": {"cell": {"a": 16.792, "b": 3.827, "c": 7.701, "beta": 103.83}, "sites": [["Sc", "4i", 0.1587, 0, 0.5875], ["Sc", "4i", 0.1687, 0, 0.0744], ["Sc", "4i", 0.497, 0, 0.2685], ["As", "4i", 0.3334, 0, 0.1681], ["Se", "2a", 0, 0, 0], ["Se", "4i", 0.3329, 0, 0.6659], ["S", "2c", 0, 0, 0.5]], "relaxed_in": "r²SCAN", "starting_structure": "a calculated one from the Alexandria database"}, "values": {"sites": {"Sc1": {"Vzz_1e21_V_per_m2": 1.44, "asymmetry": 0.2, "isotope": "45Sc", "quadrupole_coupling_size_MHz": 7.66, "highest_NQR_line_MHz": 1.63}, "Sc2": {"Vzz_1e21_V_per_m2": 0.19, "asymmetry": 0.36, "isotope": "45Sc", "quadrupole_coupling_size_MHz": 0.995, "highest_NQR_line_MHz": 0.21}, "Sc3": {"Vzz_1e21_V_per_m2": -1.34, "asymmetry": 0.13, "isotope": "45Sc", "quadrupole_coupling_size_MHz": 7.12, "highest_NQR_line_MHz": 1.52}, "As": {"Vzz_1e21_V_per_m2": 0.5, "asymmetry": 0.75, "Vzz_axis": "towards a neighbouring Sc", "isotope": "75As", "quadrupole_coupling_size_MHz": 3.74, "highest_NQR_line_MHz": 2.04}, "Se1": {"Vzz_1e21_V_per_m2": 2.41, "asymmetry": 0.43}, "Se2": {"Vzz_1e21_V_per_m2": 1.43, "asymmetry": 0.41}, "S": {"Vzz_1e21_V_per_m2": -0.63, "asymmetry": 0.9, "isotope": "33S", "quadrupole_coupling_size_MHz": 1.05, "highest_NQR_line_MHz": 0.595}}}, "ground_state": {"method": "r²SCAN", "program": "dft", "energy_above_hull_meV_per_atom": 21, "magnetic_order": "none"}, "notes_on_the_results": {"notes": ["At As, a coarser mesh of k-points changes the gradient by 5%.", "By Löwdin's projections, As's p orbital along the axis of Vzz holds 1.40 electrons, and the two across it 1.39 each on average. These counts move charge from anions to cations, so they compare only between sites with like neighbours, and to about 0.03 electron. In our tests an imbalance of under 0.2 electron followed the gradient poorly.", "At Sc1, Sc2, Sc3, Se1, Se2 and S, a coarser mesh of k-points may change the gradient by up to a quarter, or by 0.04 × 10²¹ V/m² where it is small.", "Where the asymmetry is near 1, Vzz's sign and axis say little."]}, "run_times": {"this_property": ["r²SCAN single point with electric field gradients, 2 runs (12 atoms): 21 s (450 k-points) and 35 s (972 k-points) on 16 vCPUs (AMD EPYC).", "r²SCAN single point (12 atoms, 450 k-points): 24 s on 16 vCPUs (AMD EPYC).", "Together these used 21 vCPU-minutes."]}}